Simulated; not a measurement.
{"formula": "Li4Y3SbSe8", "space_group": "R-3m", "property": "spin–orbit splittings at the band edges", "method": {"name": "r²SCAN with spin–orbit coupling", "program": "dft", "known_error": "In our tests on 11 semiconductors with no atom heavier than tellurium, r²SCAN's split-off energies were typically 5% under the measured ones (in Carrier and Wei, arXiv:cond-mat/0403409), while its gaps are usually too narrow, and its spin splittings have had only one test against measurement (Sakano et al., arXiv:1205.3005)."}, "notes": ["The bands, and so the gap, were made self-consistent with spin–orbit coupling, with no atom moved.", "The crystal has an inversion, which with time reversal keeps every level twofold, so no band's spins are split.", "Coordinates of k are in the reciprocal axes of the conventional cell.", "The remaining notes are on the crystal's structure and ground state.", "The gap in r²SCAN is typically 20 to 30% too narrow, by our tests."], "structure": {"cell": {"a": 8.134, "c": 19.474}, "sites": [["Li", "3a", 0, 0, 0], ["Li", "9e", 0.5, 0, 0], ["Y", "9d", 0.5, 0, 0.5], ["Sb", "3b", 0, 0, 0.5], ["Se", "6c", 0, 0, 0.2504], ["Se", "18h", 0.1666, 0.8334, 0.5842]], "relaxed_in": "r²SCAN", "starting_structure": "a calculated one from the Alexandria database"}, "values": {"r²SCAN_gap_without_the_coupling_eV": 1.84, "r²SCAN_gap_with_the_coupling_eV": 1.83, "valence_top_at": "zone-boundary point k = (0, 0.5, 1)", "conduction_bottom_at": "Γ", "valence_spin_splitting_meV": 0, "valence_spin_splitting_coefficient_α_eV_Å": 0, "conduction_spin_splitting_meV": 0, "conduction_spin_splitting_coefficient_α_eV_Å": 0}, "ground_state": {"method": "r²SCAN", "program": "dft", "energy_above_hull_meV_per_atom": 7, "magnetic_order": "none"}, "notes_on_the_results": {"notes": ["Without the coupling, neither edge is a threefold level that lies clear of the other bands, so no split-off energy is given."]}, "run_times": {"this_property": ["r²SCAN+SOC single point with band energies (16 atoms, 3×3×3 k-mesh, with a search for the band edges over many further k-points): 16 s on 16 vCPUs (Intel Xeon)."]}}